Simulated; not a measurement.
{"formula": "SrB6", "space_group": "Pm-3m", "property": "shifts of the vibrations at Γ with pressure", "method": {"name": "harmonic modes at Γ, from force constants by perturbation theory in r²SCAN, in cells with 2% less and more volume, with the shape and atoms relaxed", "program": "The DFT code, with our own scripts for the modes and their slopes", "known_error": "In our only test on a metal, Sb, the slope was nearly twice the measured one, while in 14 insulators without moments, half of 62 measured slopes, all under 10 cm⁻¹ per GPa, were met within 0.4."}, "notes": ["A Grüneisen parameter is −d ln ν/d ln V, and a slope is that times the frequency over the bulk modulus, both at zero pressure and 0 K.", "In our tests, two codes' Grüneisen parameters differed by up to 0.15 for lines above 170 cm⁻¹, and mostly by up to 0.4 for those from 90 to 150, and none under 90 was compared. For a line near 90 cm⁻¹ that pressure softens fast, they were −5.9 and −4.4.", "In our tests on 20 non-magnetic metals in r²SCAN, 1.5 times the k-points along each axis changed the highest line's Grüneisen parameter by 3% or less in 18, and by 10 and 14% in the other two.", "The k-points can move a metal's low modes far: in our tests a denser mesh raised one by half in one metal, and made a large imaginary one real in another."], "caution": "Some of these results are doubtful; see the notes after them.", "structure": {"cell": {"a": 4.189}, "sites": [["Sr", "1a", 0, 0, 0], ["B", "6f", 0.2035, 0.5, 0.5]], "relaxed_in": "r²SCAN", "starting_structure": "a measured one from the Crystallography Open Database"}, "values": {"highest_mode_slope_cm-1_per_GPa": 10.2, "highest_mode_gruneisen_parameter": 1.28, "least_gruneisen_parameter_of_modes_from_50_cm-1": 0.15, "modes": [{"frequency_cm-1": 167, "symmetry": "T1u", "allowed_in": "infrared", "gruneisen_parameter": 2.3, "slope_cm-1_per_GPa": 2.5, "kinetic_energy_and_motion": "B 57%, Sr 43%"}, {"frequency_cm-1": 473, "symmetry": "T2u", "allowed_in": "neither Raman nor infrared", "gruneisen_parameter": 1.15, "slope_cm-1_per_GPa": 3.5, "kinetic_energy_and_motion": "B 100%"}, {"frequency_cm-1": 630, "symmetry": "T1g", "allowed_in": "neither Raman nor infrared", "gruneisen_parameter": 0.15, "slope_cm-1_per_GPa": 0.6, "kinetic_energy_and_motion": "B 100%"}, {"frequency_cm-1": 791, "symmetry": "T2g", "allowed_in": "Raman", "gruneisen_parameter": 0.85, "slope_cm-1_per_GPa": 4.4, "kinetic_energy_and_motion": "B 100%; stretches B–B"}, {"frequency_cm-1": 883, "symmetry": "T1u", "allowed_in": "infrared", "gruneisen_parameter": 0.93, "slope_cm-1_per_GPa": 5.4, "kinetic_energy_and_motion": "B 100%; stretches B–B"}, {"frequency_cm-1": 1091, "symmetry": "Eg", "allowed_in": "Raman", "gruneisen_parameter": 1.29, "slope_cm-1_per_GPa": 9.2, "kinetic_energy_and_motion": "B 100%; stretches B–B"}, {"frequency_cm-1": 1216, "symmetry": "A1g", "allowed_in": "Raman", "gruneisen_parameter": 1.28, "slope_cm-1_per_GPa": 10.2, "kinetic_energy_and_motion": "B 100%; stretches B–B"}], "bulk_modulus_GPa": 153}, "ground_state": {"method": "r²SCAN", "program": "dft", "energy_above_hull_meV_per_atom": 0, "magnetic_order": "none"}, "notes_on_the_results": {"notes": ["If it's really a metal, free electrons largely hide the infrared lines.", "A separate calculation of its harmonic spectrum, by frozen waves, found no imaginary mode at its own wavevectors.", "The remaining notes are on the crystal's structure and ground state.", "The ground state's bands, in r²SCAN, touch or overlap only slightly, and that functional can close a real gap."]}, "run_times": {"this_property": ["r²SCAN relaxation in a fixed cell, 3 runs (7 atoms, 500 k-points, 3 steps): 6 to 9 s each on 4 vCPUs (AMD EPYC), summing to 23 s.", "r²SCAN DFPT Γ-point phonons with their ground state, 3 runs (7 atoms, 1,372 k-points): 32 to 37 s each on 16 vCPUs (AMD EPYC), summing to 1.7 min.", "Together these used 29 vCPU-minutes."]}}